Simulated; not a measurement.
{"formula": "Pd2Ag4Au5", "space_group": "C2/m", "property": "electric field gradients and quadrupole couplings", "method": {"name": "r²SCAN", "program": "dft", "known_error": "These runs use's own PAW data, which differ from the ground state's."}, "notes": ["The gradients are for atoms at rest. Vzz is the tensor's principal value of largest size. A coupling is the size of eQVzz/h, for the isotope's tabulated quadrupole moment Q (Stone, IAEA, INDC(NDS)-0833, 2021). A site's number counts its element's sites in the structure's order.", "Spin–orbit coupling is left out, which can move the gradients at and beside Au. In our tests it moved some heavy elements' by next to nothing, and Bi's in Bi₂Se₃ by over half."], "caution": "Some of these results are doubtful; see the notes after them.", "values": {"sites": {"Pd": {"Vzz_1e21_V_per_m2": null}, "Ag1": {"Vzz_1e21_V_per_m2": 3.02, "asymmetry": 0.89}, "Ag2": {"Vzz_1e21_V_per_m2": -2.73, "asymmetry": 0.26}, "Au1": {"Vzz_1e21_V_per_m2": 6.4, "asymmetry": 0.36, "Vzz_axis": "at 72° to its shortest bond (to Au)", "isotope": "197Au", "quadrupole_coupling_size_MHz": 84.6, "highest_NQR_line_MHz": 43.2}, "Au2": {"Vzz_1e21_V_per_m2": 10.1, "asymmetry": 0.53, "Vzz_axis": "at 30° to its shortest bond (to Ag)", "isotope": "197Au", "quadrupole_coupling_size_MHz": 134, "highest_NQR_line_MHz": 70.0}, "Au3": {"Vzz_1e21_V_per_m2": 3.31, "asymmetry": 0.66, "Vzz_axis": "along its bonds to Ag and Au", "isotope": "197Au", "quadrupole_coupling_size_MHz": 43.7, "highest_NQR_line_MHz": 23.4}}}, "structure": {"cell": {"a": 18.387, "b": 2.833, "c": 7.335, "beta": 92.54}, "sites": [["Pd", "4i", 0.0555, 0, 0.3728], ["Ag", "4i", 0.2657, 0, 0.174], ["Ag", "4i", 0.4244, 0, 0.2852], ["Au", "2a", 0, 0, 0], ["Au", "4i", 0.3157, 0, 0.5421], ["Au", "4i", 0.3696, 0, 0.9103]], "relaxed_in": "r²SCAN", "starting_structure": "a calculated one from the Alexandria database"}, "ground_state": {"method": "r²SCAN", "program": "dft", "energy_above_hull_meV_per_atom": 65, "magnetic_order": "none"}, "notes_on_the_results": {"notes": ["In 10²¹ V/m², Vzz comes out as +0.72 (asymmetry 0.41) at Pd. That isn't given as a value, since it changes much with the k-points.", "At Au3, a coarser mesh of k-points changes the gradient by 8%.", "By Löwdin's projections in the DFT code, Au1's d orbitals hold 9.77 electrons, and dxy + dx²−y² − (dxz + dyz)/2 − dz² is −0.01, with z along the axis of Vzz; Au2's d orbitals hold 9.77 electrons, and dxy + dx²−y² − (dxz + dyz)/2 − dz² is −0.02, with z along the axis of Vzz; Au3's d orbitals hold 9.78 electrons, and dxy + dx²−y² − (dxz + dyz)/2 − dz² is −0.01, with z along the axis of Vzz. These counts move charge from anions to cations, so they compare only between sites with like neighbours, and to about 0.03 electron. A positive imbalance makes Vzz more positive, but uneven p orbitals, which aren't counted, often outweigh it.", "The gradient at Au1, Au2 and Au3 is less sure than the known error says. Those of linear gold(I) were 11 to 38% too small, and those of square-planar gold(III) up to 1.9 mm/s off, most of all where the measured one is near zero.", "At Ag1 and Ag2, a coarser mesh of k-points may change the gradient by up to a quarter, or by 0.04 × 10²¹ V/m² where it is small.", "Where the asymmetry is near 1, Vzz's sign and axis say little."]}, "run_times": {"this_property": ["r²SCAN single point with electric field gradients (11 atoms, 1,152 k-points): 87 s on 16 vCPUs (Intel Xeon).", "r²SCAN single point with electric field gradients on a coarser k-mesh as a check (11 atoms, 480 k-points): 1.9 min on 4 vCPUs (Intel Xeon).", "r²SCAN single point (11 atoms, 480 k-points): 22 s on 16 vCPUs (Intel Xeon).", "Together these used 37 vCPU-minutes."]}}